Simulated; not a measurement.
{"formula": "Cs2CaMnBr6", "space_group": "P-3m1", "property": "Bader charges", "method": {"name": "r²SCAN+U+rVV10 (U = 1.7 eV on Mn), with Bader's analysis of the density", "program": "our DFT code", "known_error": "In our tests on over 100 crystals, our DFT code's and VASP's mean charges of an element differed by 0.01 e in the median, and by about 0.3 e at most, in perchlorates, where our DFT code's match a calculation with all the electrons."}, "notes": ["A Bader charge is not an oxidation state: in a salt it's usually smaller, and in an alloy it also counts how the atoms share the space.", "Our own script averages the atoms' charges, and gives any maximum of the density on a bond between two like atoms of a non-metal or metalloid to those atoms.", "The remaining notes are on the crystal's structure and ground state.", "In our tests on five chlorides and bromides, the gap in r²SCAN with a U was up to 1.5 eV too narrow.", "r²SCAN+U+rVV10 can choose the wrong magnetic order, or give one to a crystal that really has none."], "values": {"mean_charges_e": {"Cs": 0.87, "Ca": 1.52, "Mn": 1.33, "Br": -0.77}, "mean_basin_volumes_Å3": {"Cs": 40.0, "Ca": 13.0, "Mn": 12.2, "Br": 39.2}}, "structure": {"cell": {"a": 7.641, "c": 6.744}, "sites": [["Cs", "2d", "1/3", "2/3", 0.262], ["Ca", "1a", 0, 0, 0], ["Mn", "1b", 0, 0, 0.5], ["Br", "6i", 0.1665, 0.8335, 0.7337]], "relaxed_in": "r²SCAN+U+rVV10 (U = 1.7 eV on Mn)", "starting_structure": "a calculated one from the Alexandria database"}, "ground_state": {"method": "r²SCAN+U+rVV10", "program": "our DFT code", "energy_above_hull_meV_per_atom": 16, "magnetic_order": "antiferromagnetic"}, "run_times": {"this_property": ["Our DFT code, r²SCAN+U+rVV10 single point with Bader charges (20 atoms, 72 k-points, spin-polarised): 84 s on 16 vCPUs (Intel Xeon)."]}}